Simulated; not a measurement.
{"material": "amorphous Ti₀.₈Ta₀.₂O₂.₁ on 4H-SiC", "family": "amorphous insulators on GaN and silicon carbide", "design": {"channel": "4H-SiC", "host": "Ti", "guest": "Ta", "share": 0.2, "nitrogen": 0}, "what": "one periodic stack of amorphous Ti₀.₈Ta₀.₂O₂.₁ and 4H-SiC(0001), with two interfaces", "formula": "Ta6Ti24C120H24O75Si120", "method": "Quenched from the melt with the learned potential PET-MAD, and partly relaxed in r²SCAN with the channel's inner planes held. The barriers use this stack's line-up, HSE06 edges for the channel, and dielectric-dependent PBE0 edges for the vibrating glass. The channel is two mirrored halves, whose backs are capped with hydrogen and face each other across a gap.", "check_against_measurements": {"summary": "Barriers for holes were compared with 18 photoemission values from three groups, mostly of simple oxides on GaN. A change of insulator within one group's values was 0.63 eV off, against 1.03 eV for predicting no change, but among the metal oxides alone it was hardly better than predicting no change. Barriers for electrons failed the same check (1.6 eV off, no better than no change), and oxynitrides, the interface's own dipole and the other properties are unchecked.", "properties": {"barrier for holes": {"bar": "missed, with an error in a change of 0.63 eV, where 0.5 was allowed and predicting no change gives 1.03", "least_change_taken_as_resolved": "0.65 eV"}}, "failed": {"barrier for electrons": "an error in a change of 1.63 eV, against a bar of 0.50 and 1.60 for predicting no change"}}, "known_limit": "Against 12 measured cases on GaN and SiC, ten of this method's conduction edges were within about 0.8 eV, as often high as low. MgO's was about 3 eV too low, and that of an oxide of Al and Ti 1.5 eV too high. So a change in the barrier for electrons between insulators was no better than predicting none.", "caveats": ["By our own rule, a cell is partly crystallised if its cations' strongest Bragg peak is over half a perfect crystal's. Glassy ones have 0.15 to 0.4 of it, and some lie between.", "The hybrid's gaps of these glasses can miss those of real films by about 2 eV either way. Silica's is 9.9 eV against a measured 8.9 (Afanas'ev and Stesmans, 2000), and MgO's barriers on GaN are 2.3 eV for holes and 0.1 for electrons, against a measured 1.2 and 2.8 (Supardan and colleagues, 2019)."], "quench_ps": 13.8, "partly_crystallised": false, "strongest_bragg_peak_of_the_cations": 0.244, "barriers_ev": {"electrons": -0.04, "holes": 1.77}, "r2scan_gap_at_one_k_point_ev": 1.906, "largest_force_left_ev_angstrom": 0.075, "structure_from_learned_potential": {"lattice_angstrom": [[9.228, 5.328, 0.0], [-9.228, 5.328, 0.0], [0.0, 0.0, 43.825]], "sites_fractional": [["Si", 0.9972, 0.5007, 0.6243], ["Si", 0.1698, 0.8393, 0.6281], ["Si", 0.9968, 0.0019, 0.6265], ["Si", 0.1646, 0.3396, 0.6244], ["Si", 0.3361, 0.6709, 0.6238], ["Si", 0.3359, 0.1716, 0.6253], ["Si", 0.4947, 0.5015, 0.6242], ["Si", 0.6667, 0.837, 0.6254], ["Si", 0.5016, 0.0021, 0.6247], ["Si", 0.6684, 0.3334, 0.6251], ["Si", 0.8274, 0.6616, 0.6277], ["Si", 0.8329, 0.1691, 0.6249], ["C", 0.1668, 0.6705, 0.6121], ["C", 0.3345, 0.0033, 0.6115], ["C", 0.1661, 0.1694, 0.6122], ["C", 0.3308, 0.5025, 0.6093], ["C", 0.5013, 0.8367, 0.6101], ["C", 0.5024, 0.3371, 0.6111], ["C", 0.6654, 0.6687, 0.6119], ["C", 0.8326, 0.0022, 0.6108], ["C", 0.6666, 0.1676, 0.6105], ["C", 0.8316, 0.5011, 0.6106], ["C", 0.998, 0.833, 0.6137], ["C", 0.9975, 0.3341, 0.61], ["Si", 0.1666, 0.6677, 0.5684], ["Si", 0.3333, 0.0003, 0.5682], ["Si", 0.1663, 0.1669, 0.5684], ["Si", 0.3327, 0.5003, 0.5671], ["Si", 0.5005, 0.834, 0.5675], ["Si", 0.5007, 0.3339, 0.5679], ["Si", 0.6668, 0.6672, 0.5684], ["Si", 0.8331, 0.0003, 0.5679], ["Si", 0.6667, 0.1668, 0.5677], ["Si", 0.8327, 0.5003, 0.5679], ["Si", 0.9995, 0.8329, 0.5692], ["Si", 0.9994, 0.3332, 0.5675], ["C", 0.1667, 0.5, 0.5536], ["C", 0.3333, 0.8333, 0.5536], ["C", 0.1667, 1.0, 0.5536], ["C", 0.3333, 0.3333, 0.5536], ["C", 0.5, 0.6667, 0.5536], ["C", 0.5, 0.1667, 0.5536], ["C", 0.6667, 0.5, 0.5536], ["C", 0.8333, 0.8333, 0.5536], ["C", 0.6667, 1.0, 0.5536], ["C", 0.8333, 0.3333, 0.5536], ["C", 0.0, 0.6667, 0.5536], ["C", 0.0, 0.1667, 0.5536], ["Si", 0.1667, 0.5, 0.5104], ["Si", 0.3333, 0.8333, 0.5104], ["Si", 0.1667, 1.0, 0.5104], ["Si", 0.3333, 0.3333, 0.5104], ["Si", 0.5, 0.6667, 0.5104], ["Si", 0.5, 0.1667, 0.5104], ["Si", 0.6667, 0.5, 0.5104], ["Si", 0.8333, 0.8333, 0.5104], ["Si", 0.6667, 1.0, 0.5104], ["Si", 0.8333, 0.3333, 0.5104], ["Si", 0.0, 0.6667, 0.5104], ["Si", 0.0, 0.1667, 0.5104], ["C", 0.1667, 0.6667, 0.496], ["C", 0.3333, 0.0, 0.496], ["C", 0.1667, 0.1667, 0.496], ["C", 0.3333, 0.5, 0.496], ["C", 0.5, 0.8333, 0.496], ["C", 0.5, 0.3333, 0.496], ["C", 0.6667, 0.6667, 0.496], ["C", 0.8333, 0.0, 0.496], ["C", 0.6667, 0.1667, 0.496], ["C", 0.8333, 0.5, 0.496], ["C", 0.0, 0.8333, 0.496], ["C", 0.0, 0.3333, 0.496], ["Si", 0.1667, 0.6667, 0.4529], ["Si", 0.3333, 0.0, 0.4529], ["Si", 0.1667, 0.1667, 0.4529], ["Si", 0.3333, 0.5, 0.4529], ["Si", 0.5, 0.8333, 0.4529], ["Si", 0.5, 0.3333, 0.4529], ["Si", 0.6667, 0.6667, 0.4529], ["Si", 0.8333, 0.0, 0.4529], ["Si", 0.6667, 0.1667, 0.4529], ["Si", 0.8333, 0.5, 0.4529], ["Si", 0.0, 0.8333, 0.4529], ["Si", 0.0, 0.3333, 0.4529], ["C", 1.0, 0.5, 0.4387], ["C", 0.1667, 0.8333, 0.4387], ["C", 0.0, 0.0, 0.4387], ["C", 0.1667, 0.3333, 0.4387], ["C", 0.3333, 0.6667, 0.4387], ["C", 0.3333, 0.1667, 0.4387], ["C", 0.5, 0.5, 0.4387], ["C", 0.6667, 0.8333, 0.4387], ["C", 0.5, 1.0, 0.4387], ["C", 0.6667, 0.3333, 0.4387], ["C", 0.8333, 0.6667, 0.4387], ["C", 0.8333, 0.1667, 0.4387], ["Si", 1.0, 0.5, 0.3955], ["Si", 0.1667, 0.8333, 0.3955], ["Si", 0.0, 0.0, 0.3955], ["Si", 0.1667, 0.3333, 0.3955], ["Si", 0.3333, 0.6667, 0.3955], ["Si", 0.3333, 0.1667, 0.3955], ["Si", 0.5, 0.5, 0.3955], ["Si", 0.6667, 0.8333, 0.3955], ["Si", 0.5, 1.0, 0.3955], ["Si", 0.6667, 0.3333, 0.3955], ["Si", 0.8333, 0.6667, 0.3955], ["Si", 0.8333, 0.1667, 0.3955], ["C", 0.1667, 0.6667, 0.3811], ["C", 0.3333, 0.0, 0.3811], ["C", 0.1667, 0.1667, 0.3811], ["C", 0.3333, 0.5, 0.3811], ["C", 0.5, 0.8333, 0.3811], ["C", 0.5, 0.3333, 0.3811], ["C", 0.6667, 0.6667, 0.3811], ["C", 0.8333, 0.0, 0.3811], ["C", 0.6667, 0.1667, 0.3811], ["C", 0.8333, 0.5, 0.3811], ["C", 0.0, 0.8333, 0.3811], ["C", 0.0, 0.3333, 0.3811], ["H", 0.1667, 0.6667, 0.3567], ["H", 0.3333, 0.0, 0.3567], ["H", 0.1667, 0.1667, 0.3567], ["H", 0.3333, 0.5, 0.3567], ["H", 0.5, 0.8333, 0.3567], ["H", 0.5, 0.3333, 0.3567], ["H", 0.6667, 0.6667, 0.3567], ["H", 0.8333, 0.0, 0.3567], ["H", 0.6667, 0.1667, 0.3567], ["H", 0.8333, 0.5, 0.3567], ["H", 0.0, 0.8333, 0.3567], ["H", 0.0, 0.3333, 0.3567], ["Si", 0.9967, 0.4986, 0.0032], ["Si", 0.164, 0.8303, 0.9982], ["Si", 0.0003, 0.0005, 0.0008], ["Si", 0.1644, 0.3382, 0.9994], ["Si", 0.3406, 0.6743, 0.9972], ["Si", 0.336, 0.1745, 0.9985], ["Si", 0.5028, 0.5023, 0.9998], ["Si", 0.6711, 0.8357, 0.0002], ["Si", 0.5043, 0.0006, 0.9982], ["Si", 0.6666, 0.3302, 0.0003], ["Si", 0.8322, 0.665, 0.9997], ["Si", 0.8363, 0.1663, 0.0031], ["C", 0.1699, 0.6677, 0.0136], ["C", 0.3339, 0.0016, 0.0111], ["C", 0.1676, 0.1705, 0.0134], ["C", 0.3349, 0.5033, 0.0127], ["C", 0.5037, 0.8361, 0.014], ["C", 0.5021, 0.3355, 0.0143], ["C", 0.6679, 0.668, 0.0143], ["C", 0.835, 0.9997, 0.0158], ["C", 0.6672, 0.1651, 0.015], ["C", 0.8298, 0.4993, 0.0155], ["C", 0.0003, 0.8326, 0.0139], ["C", 0.0004, 0.3341, 0.016], ["Si", 0.1681, 0.6675, 0.057], ["Si", 0.3334, 0.0002, 0.0561], ["Si", 0.1671, 0.1677, 0.057], ["Si", 0.3336, 0.501, 0.0566], ["Si", 0.5005, 0.8338, 0.057], ["Si", 0.5004, 0.3338, 0.0573], ["Si", 0.6669, 0.6668, 0.0574], ["Si", 0.8332, 0.9995, 0.0581], ["Si", 0.6662, 0.166, 0.0577], ["Si", 0.8321, 0.4999, 0.0579], ["Si", 0.0001, 0.8329, 0.0571], ["Si", 0.0003, 0.3334, 0.0583], ["C", 0.1667, 0.5, 0.0717], ["C", 0.3333, 0.8333, 0.0717], ["C", 0.1667, 1.0, 0.0717], ["C", 0.3333, 0.3333, 0.0717], ["C", 0.5, 0.6667, 0.0717], ["C", 0.5, 0.1667, 0.0717], ["C", 0.6667, 0.5, 0.0717], ["C", 0.8333, 0.8333, 0.0717], ["C", 0.6667, 1.0, 0.0717], ["C", 0.8333, 0.3333, 0.0717], ["C", 0.0, 0.6667, 0.0717], ["C", 0.0, 0.1667, 0.0717], ["Si", 0.1667, 0.5, 0.1149], ["Si", 0.3333, 0.8333, 0.1149], ["Si", 0.1667, 1.0, 0.1149], ["Si", 0.3333, 0.3333, 0.1149], ["Si", 0.5, 0.6667, 0.1149], ["Si", 0.5, 0.1667, 0.1149], ["Si", 0.6667, 0.5, 0.1149], ["Si", 0.8333, 0.8333, 0.1149], ["Si", 0.6667, 1.0, 0.1149], ["Si", 0.8333, 0.3333, 0.1149], ["Si", 0.0, 0.6667, 0.1149], ["Si", 0.0, 0.1667, 0.1149], ["C", 0.1667, 0.6667, 0.1293], ["C", 0.3333, 0.0, 0.1293], ["C", 0.1667, 0.1667, 0.1293], ["C", 0.3333, 0.5, 0.1293], ["C", 0.5, 0.8333, 0.1293], ["C", 0.5, 0.3333, 0.1293], ["C", 0.6667, 0.6667, 0.1293], ["C", 0.8333, 0.0, 0.1293], ["C", 0.6667, 0.1667, 0.1293], ["C", 0.8333, 0.5, 0.1293], ["C", 0.0, 0.8333, 0.1293], ["C", 0.0, 0.3333, 0.1293], ["Si", 0.1667, 0.6667, 0.1724], ["Si", 0.3333, 0.0, 0.1724], ["Si", 0.1667, 0.1667, 0.1724], ["Si", 0.3333, 0.5, 0.1724], ["Si", 0.5, 0.8333, 0.1724], ["Si", 0.5, 0.3333, 0.1724], ["Si", 0.6667, 0.6667, 0.1724], ["Si", 0.8333, 0.0, 0.1724], ["Si", 0.6667, 0.1667, 0.1724], ["Si", 0.8333, 0.5, 0.1724], ["Si", 0.0, 0.8333, 0.1724], ["Si", 0.0, 0.3333, 0.1724], ["C", 1.0, 0.5, 0.1866], ["C", 0.1667, 0.8333, 0.1866], ["C", 0.0, 0.0, 0.1866], ["C", 0.1667, 0.3333, 0.1866], ["C", 0.3333, 0.6667, 0.1866], ["C", 0.3333, 0.1667, 0.1866], ["C", 0.5, 0.5, 0.1866], ["C", 0.6667, 0.8333, 0.1866], ["C", 0.5, 1.0, 0.1866], ["C", 0.6667, 0.3333, 0.1866], ["C", 0.8333, 0.6667, 0.1866], ["C", 0.8333, 0.1667, 0.1866], ["Si", 1.0, 0.5, 0.2298], ["Si", 0.1667, 0.8333, 0.2298], ["Si", 0.0, 0.0, 0.2298], ["Si", 0.1667, 0.3333, 0.2298], ["Si", 0.3333, 0.6667, 0.2298], ["Si", 0.3333, 0.1667, 0.2298], ["Si", 0.5, 0.5, 0.2298], ["Si", 0.6667, 0.8333, 0.2298], ["Si", 0.5, 1.0, 0.2298], ["Si", 0.6667, 0.3333, 0.2298], ["Si", 0.8333, 0.6667, 0.2298], ["Si", 0.8333, 0.1667, 0.2298], ["C", 0.1667, 0.6667, 0.2442], ["C", 0.3333, 0.0, 0.2442], ["C", 0.1667, 0.1667, 0.2442], ["C", 0.3333, 0.5, 0.2442], ["C", 0.5, 0.8333, 0.2442], ["C", 0.5, 0.3333, 0.2442], ["C", 0.6667, 0.6667, 0.2442], ["C", 0.8333, 0.0, 0.2442], ["C", 0.6667, 0.1667, 0.2442], ["C", 0.8333, 0.5, 0.2442], ["C", 0.0, 0.8333, 0.2442], ["C", 0.0, 0.3333, 0.2442], ["H", 0.1667, 0.6667, 0.2686], ["H", 0.3333, 0.0, 0.2686], ["H", 0.1667, 0.1667, 0.2686], ["H", 0.3333, 0.5, 0.2686], ["H", 0.5, 0.8333, 0.2686], ["H", 0.5, 0.3333, 0.2686], ["H", 0.6667, 0.6667, 0.2686], ["H", 0.8333, 0.0, 0.2686], ["H", 0.6667, 0.1667, 0.2686], ["H", 0.8333, 0.5, 0.2686], ["H", 0.0, 0.8333, 0.2686], ["H", 0.0, 0.3333, 0.2686], ["O", 0.6215, 0.1028, 0.8361], ["O", 0.1879, 0.7953, 0.8107], ["O", 0.8353, 0.1744, 0.6629], ["O", 0.0468, 0.3657, 0.8743], ["O", 0.472, 0.66, 0.7113], ["O", 0.5766, 0.3572, 0.8163], ["O", 0.6626, 0.3036, 0.9633], ["O", 0.666, 0.0064, 0.7083], ["O", 0.8263, 0.3511, 0.7119], ["O", 0.0164, 0.1588, 0.913], ["O", 0.8324, 0.833, 0.9119], ["Ti", 0.2398, 0.6214, 0.7463], ["O", 0.7745, 0.5376, 0.7389], ["O", 0.256, 0.2993, 0.8507], ["O", 0.3489, 0.1861, 0.6622], ["Ti", 0.5427, 0.7365, 0.7949], ["Ti", 0.0092, 0.6345, 0.9409], ["O", 0.5892, 0.4628, 0.9124], ["Ti", 0.1069, 0.3676, 0.9224], ["O", 0.764, 0.3783, 0.8574], ["O", 0.9866, 0.9999, 0.964], ["Ti", 0.1056, 0.3622, 0.8329], ["O", 0.7765, 0.6934, 0.8458], ["O", 0.9873, 0.2019, 0.7093], ["Ti", 0.0046, 0.3696, 0.6896], ["Ti", 0.1795, 0.1792, 0.8841], ["O", 0.0951, 0.5418, 0.917], ["Ti", 0.5839, 0.938, 0.8582], ["O", 0.0073, 0.8975, 0.7866], ["Ta", 0.8588, 0.9184, 0.766], ["Ti", 0.6523, 0.1679, 0.6921], ["O", 0.55, 0.6935, 0.9156], ["Ti", 0.8659, 0.0279, 0.6924], ["O", 0.7257, 0.2818, 0.7763], ["O", 0.6763, 0.3183, 0.6625], ["Ti", 0.8635, 0.9981, 0.9347], ["O", 0.3463, 0.2088, 0.962], ["Ti", 0.5112, 0.8309, 0.9307], ["Ti", 0.7077, 0.1777, 0.9417], ["O", 0.5046, 0.7964, 0.8306], ["Ti", 0.7131, 0.281, 0.8195], ["O", 0.6968, 0.9221, 0.7819], ["O", 0.1741, 0.2895, 0.8005], ["Ta", 0.9206, 0.461, 0.8836], ["O", 0.4604, 0.4943, 0.6606], ["O", 0.2071, 0.5481, 0.8226], ["Ti", 0.8496, 0.4494, 0.7583], ["Ta", 0.5025, 0.8278, 0.6916], ["O", 0.9405, 0.3564, 0.8177], ["O", 0.8438, 0.1632, 0.9653], ["Ti", 0.7507, 0.4942, 0.6965], ["O", 0.052, 0.9998, 0.8669], ["O", 0.4907, 0.5326, 0.81], ["O", 0.7014, 0.0109, 0.9203], ["O", 0.5161, 0.0006, 0.6624], ["O", 0.3658, 0.7042, 0.9604], ["O", 0.5263, 0.0037, 0.9606], ["Ti", 0.8616, 0.8602, 0.8694], ["O", 0.9835, 0.486, 0.6611], ["O", 0.4009, 0.719, 0.7699], ["O", 0.4986, 0.1417, 0.7114], ["O", 0.3081, 0.1076, 0.8157], ["O", 0.9783, 0.0067, 0.6634], ["O", 0.8021, 0.6289, 0.6643], ["O", 0.4642, 0.8729, 0.893], ["Ti", 0.1969, 0.9469, 0.7904], ["O", 0.8284, 0.6536, 0.9621], ["O", 0.8414, 0.8976, 0.7232], ["O", 0.0263, 0.6158, 0.8546], ["O", 0.1384, 0.8033, 0.961], ["Ta", 0.3656, 0.3042, 0.8106], ["O", 0.2067, 0.067, 0.7138], ["O", 0.8209, 0.2987, 0.9129], ["O", 0.1676, 0.5165, 0.7068], ["Ta", 0.0606, 0.5982, 0.8138], ["Ti", 0.6951, 0.5758, 0.8132], ["O", 0.8907, 0.5966, 0.9075], ["O", 0.023, 0.731, 0.7157], ["O", 0.1613, 0.3672, 0.6614], ["O", 0.2927, 0.3423, 0.7133], ["O", 0.1464, 0.3544, 0.9626], ["Ti", 0.4107, 0.3356, 0.929], ["O", 0.2166, 0.4508, 0.7571], ["O", 0.2758, 0.3806, 0.9105], ["O", 0.5671, 0.4096, 0.7028], ["Ti", 0.3802, 0.2279, 0.702], ["O", 0.1897, 0.8599, 0.6648], ["O", 0.0631, 0.5719, 0.7657], ["Ti", 0.177, 0.268, 0.7549], ["O", 0.3311, 0.1806, 0.9014], ["O", 0.6656, 0.8496, 0.663], ["Ta", 0.1952, 0.8807, 0.71], ["O", 0.9716, 0.4895, 0.9666], ["O", 0.7619, 0.9485, 0.8607], ["Ti", 0.6662, 0.6336, 0.9322], ["O", 0.5125, 0.5073, 0.9622], ["O", 0.254, 0.9215, 0.7546], ["O", 0.7171, 0.7068, 0.7835], ["O", 0.6852, 0.8387, 0.9626], ["O", 0.3357, 0.8067, 0.7134], ["O", 0.3435, 0.2664, 0.7672], ["Ti", 0.3349, 0.4948, 0.6884], ["O", 0.3616, 0.6839, 0.661], ["O", 0.9913, 0.1175, 0.7636], ["O", 0.8548, 0.5434, 0.7999]]}, "structure_after_r2scan": {"lattice_angstrom": [[9.228, 5.328, 0.0], [-9.228, 5.328, 0.0], [0.0, 0.0, 43.825]], "sites_fractional": [["Si", 0.996, 0.4983, 0.6249], ["Si", 0.1684, 0.8378, 0.6284], ["Si", 0.9954, 0.999, 0.6264], ["Si", 0.1636, 0.3366, 0.624], ["Si", 0.3347, 0.6688, 0.6237], ["Si", 0.3351, 0.1694, 0.6251], ["Si", 0.4943, 0.4995, 0.6241], ["Si", 0.6657, 0.8348, 0.6256], ["Si", 0.5, 0.9998, 0.6247], ["Si", 0.6675, 0.3317, 0.625], ["Si", 0.8274, 0.6599, 0.6275], ["Si", 0.8317, 0.1667, 0.6246], ["C", 0.1655, 0.6687, 0.6126], ["C", 0.3333, 0.0012, 0.6116], ["C", 0.1651, 0.1671, 0.6123], ["C", 0.3301, 0.5007, 0.6094], ["C", 0.5003, 0.8346, 0.6102], ["C", 0.5015, 0.3353, 0.6111], ["C", 0.6649, 0.667, 0.6121], ["C", 0.8316, 0.0001, 0.6109], ["C", 0.6653, 0.1656, 0.6106], ["C", 0.8312, 0.4993, 0.6107], ["C", 0.9973, 0.8313, 0.6136], ["C", 0.9969, 0.3326, 0.6101], ["Si", 0.1662, 0.6673, 0.5685], ["Si", 0.3331, 0.9999, 0.5683], ["Si", 0.1661, 0.1664, 0.5683], ["Si", 0.3325, 0.5001, 0.5671], ["Si", 0.5004, 0.8337, 0.5675], ["Si", 0.5007, 0.3338, 0.5679], ["Si", 0.6667, 0.6669, 0.5684], ["Si", 0.8329, 0.9998, 0.5679], ["Si", 0.6664, 0.1664, 0.5677], ["Si", 0.8328, 0.5, 0.5679], ["Si", 0.9994, 0.8325, 0.5691], ["Si", 0.9992, 0.333, 0.5675], ["C", 0.1667, 0.5, 0.5536], ["C", 0.3333, 0.8333, 0.5536], ["C", 0.1667, 1.0, 0.5536], ["C", 0.3333, 0.3333, 0.5536], ["C", 0.5, 0.6667, 0.5536], ["C", 0.5, 0.1667, 0.5536], ["C", 0.6667, 0.5, 0.5536], ["C", 0.8333, 0.8333, 0.5536], ["C", 0.6667, 1.0, 0.5536], ["C", 0.8333, 0.3333, 0.5536], ["C", 0.0, 0.6667, 0.5536], ["C", 0.0, 0.1667, 0.5536], ["Si", 0.1667, 0.5, 0.5104], ["Si", 0.3333, 0.8333, 0.5104], ["Si", 0.1667, 1.0, 0.5104], ["Si", 0.3333, 0.3333, 0.5104], ["Si", 0.5, 0.6667, 0.5104], ["Si", 0.5, 0.1667, 0.5104], ["Si", 0.6667, 0.5, 0.5104], ["Si", 0.8333, 0.8333, 0.5104], ["Si", 0.6667, 1.0, 0.5104], ["Si", 0.8333, 0.3333, 0.5104], ["Si", 0.0, 0.6667, 0.5104], ["Si", 0.0, 0.1667, 0.5104], ["C", 0.1667, 0.6667, 0.496], ["C", 0.3333, 0.0, 0.496], ["C", 0.1667, 0.1667, 0.496], ["C", 0.3333, 0.5, 0.496], ["C", 0.5, 0.8333, 0.496], ["C", 0.5, 0.3333, 0.496], ["C", 0.6667, 0.6667, 0.496], ["C", 0.8333, 0.0, 0.496], ["C", 0.6667, 0.1667, 0.496], ["C", 0.8333, 0.5, 0.496], ["C", 0.0, 0.8333, 0.496], ["C", 0.0, 0.3333, 0.496], ["Si", 0.1667, 0.6667, 0.4529], ["Si", 0.3333, 0.0, 0.4529], ["Si", 0.1667, 0.1667, 0.4529], ["Si", 0.3333, 0.5, 0.4529], ["Si", 0.5, 0.8333, 0.4529], ["Si", 0.5, 0.3333, 0.4529], ["Si", 0.6667, 0.6667, 0.4529], ["Si", 0.8333, 0.0, 0.4529], ["Si", 0.6667, 0.1667, 0.4529], ["Si", 0.8333, 0.5, 0.4529], ["Si", 0.0, 0.8333, 0.4529], ["Si", 0.0, 0.3333, 0.4529], ["C", 1.0, 0.5, 0.4387], ["C", 0.1667, 0.8333, 0.4387], ["C", 0.0, 0.0, 0.4387], ["C", 0.1667, 0.3333, 0.4387], ["C", 0.3333, 0.6667, 0.4387], ["C", 0.3333, 0.1667, 0.4387], ["C", 0.5, 0.5, 0.4387], ["C", 0.6667, 0.8333, 0.4387], ["C", 0.5, 1.0, 0.4387], ["C", 0.6667, 0.3333, 0.4387], ["C", 0.8333, 0.6667, 0.4387], ["C", 0.8333, 0.1667, 0.4387], ["Si", 1.0, 0.5, 0.3955], ["Si", 0.1667, 0.8333, 0.3955], ["Si", 0.0, 0.0, 0.3955], ["Si", 0.1667, 0.3333, 0.3955], ["Si", 0.3333, 0.6667, 0.3955], ["Si", 0.3333, 0.1667, 0.3955], ["Si", 0.5, 0.5, 0.3955], ["Si", 0.6667, 0.8333, 0.3955], ["Si", 0.5, 1.0, 0.3955], ["Si", 0.6667, 0.3333, 0.3955], ["Si", 0.8333, 0.6667, 0.3955], ["Si", 0.8333, 0.1667, 0.3955], ["C", 0.1667, 0.6667, 0.3811], ["C", 0.3333, 0.0, 0.3811], ["C", 0.1667, 0.1667, 0.3811], ["C", 0.3333, 0.5, 0.3811], ["C", 0.5, 0.8333, 0.3811], ["C", 0.5, 0.3333, 0.3811], ["C", 0.6667, 0.6667, 0.3811], ["C", 0.8333, 0.0, 0.3811], ["C", 0.6667, 0.1667, 0.3811], ["C", 0.8333, 0.5, 0.3811], ["C", 0.0, 0.8333, 0.3811], ["C", 0.0, 0.3333, 0.3811], ["H", 0.1667, 0.6667, 0.3567], ["H", 0.3333, 0.0, 0.3567], ["H", 0.1667, 0.1667, 0.3567], ["H", 0.3333, 0.5, 0.3567], ["H", 0.5, 0.8333, 0.3567], ["H", 0.5, 0.3333, 0.3567], ["H", 0.6667, 0.6667, 0.3567], ["H", 0.8333, 0.0, 0.3567], ["H", 0.6667, 0.1667, 0.3567], ["H", 0.8333, 0.5, 0.3567], ["H", 0.0, 0.8333, 0.3567], ["H", 0.0, 0.3333, 0.3567], ["Si", 0.9973, 0.4975, 0.003], ["Si", 0.164, 0.8284, 0.9982], ["Si", 0.0, 0.9986, 0.0009], ["Si", 0.1648, 0.3359, 0.9995], ["Si", 0.3406, 0.6721, 0.9976], ["Si", 0.3359, 0.1718, 0.9987], ["Si", 0.5026, 0.4996, 0.9998], ["Si", 0.6709, 0.8338, 0.0003], ["Si", 0.5047, 0.9987, 0.9984], ["Si", 0.6672, 0.3278, 0.0], ["Si", 0.8325, 0.6633, 0.9996], ["Si", 0.8367, 0.1646, 0.0031], ["C", 0.17, 0.6661, 0.0136], ["C", 0.3341, 0.9997, 0.011], ["C", 0.1676, 0.1684, 0.0134], ["C", 0.3352, 0.5014, 0.0126], ["C", 0.5037, 0.8343, 0.0141], ["C", 0.5026, 0.3334, 0.0142], ["C", 0.6678, 0.666, 0.0141], ["C", 0.835, 0.9982, 0.0157], ["C", 0.6677, 0.1635, 0.0151], ["C", 0.8304, 0.4977, 0.0152], ["C", 0.0004, 0.8311, 0.0138], ["C", 0.0008, 0.3329, 0.0158], ["Si", 0.168, 0.6671, 0.057], ["Si", 0.3334, 0.9997, 0.0562], ["Si", 0.167, 0.1673, 0.057], ["Si", 0.3336, 0.5005, 0.0567], ["Si", 0.5006, 0.8336, 0.0571], ["Si", 0.5006, 0.3335, 0.0572], ["Si", 0.6668, 0.6664, 0.0573], ["Si", 0.8331, 0.9992, 0.0581], ["Si", 0.6663, 0.1657, 0.0577], ["Si", 0.8319, 0.4995, 0.0578], ["Si", 1.0, 0.8326, 0.0571], ["Si", 0.0003, 0.3332, 0.0582], ["C", 0.1667, 0.5, 0.0717], ["C", 0.3333, 0.8333, 0.0717], ["C", 0.1667, 1.0, 0.0717], ["C", 0.3333, 0.3333, 0.0717], ["C", 0.5, 0.6667, 0.0717], ["C", 0.5, 0.1667, 0.0717], ["C", 0.6667, 0.5, 0.0717], ["C", 0.8333, 0.8333, 0.0717], ["C", 0.6667, 1.0, 0.0717], ["C", 0.8333, 0.3333, 0.0717], ["C", 0.0, 0.6667, 0.0717], ["C", 0.0, 0.1667, 0.0717], ["Si", 0.1667, 0.5, 0.1149], ["Si", 0.3333, 0.8333, 0.1149], ["Si", 0.1667, 1.0, 0.1149], ["Si", 0.3333, 0.3333, 0.1149], ["Si", 0.5, 0.6667, 0.1149], ["Si", 0.5, 0.1667, 0.1149], ["Si", 0.6667, 0.5, 0.1149], ["Si", 0.8333, 0.8333, 0.1149], ["Si", 0.6667, 1.0, 0.1149], ["Si", 0.8333, 0.3333, 0.1149], ["Si", 0.0, 0.6667, 0.1149], ["Si", 0.0, 0.1667, 0.1149], ["C", 0.1667, 0.6667, 0.1293], ["C", 0.3333, 0.0, 0.1293], ["C", 0.1667, 0.1667, 0.1293], ["C", 0.3333, 0.5, 0.1293], ["C", 0.5, 0.8333, 0.1293], ["C", 0.5, 0.3333, 0.1293], ["C", 0.6667, 0.6667, 0.1293], ["C", 0.8333, 0.0, 0.1293], ["C", 0.6667, 0.1667, 0.1293], ["C", 0.8333, 0.5, 0.1293], ["C", 0.0, 0.8333, 0.1293], ["C", 0.0, 0.3333, 0.1293], ["Si", 0.1667, 0.6667, 0.1724], ["Si", 0.3333, 0.0, 0.1724], ["Si", 0.1667, 0.1667, 0.1724], ["Si", 0.3333, 0.5, 0.1724], ["Si", 0.5, 0.8333, 0.1724], ["Si", 0.5, 0.3333, 0.1724], ["Si", 0.6667, 0.6667, 0.1724], ["Si", 0.8333, 0.0, 0.1724], ["Si", 0.6667, 0.1667, 0.1724], ["Si", 0.8333, 0.5, 0.1724], ["Si", 0.0, 0.8333, 0.1724], ["Si", 0.0, 0.3333, 0.1724], ["C", 1.0, 0.5, 0.1866], ["C", 0.1667, 0.8333, 0.1866], ["C", 0.0, 0.0, 0.1866], ["C", 0.1667, 0.3333, 0.1866], ["C", 0.3333, 0.6667, 0.1866], ["C", 0.3333, 0.1667, 0.1866], ["C", 0.5, 0.5, 0.1866], ["C", 0.6667, 0.8333, 0.1866], ["C", 0.5, 1.0, 0.1866], ["C", 0.6667, 0.3333, 0.1866], ["C", 0.8333, 0.6667, 0.1866], ["C", 0.8333, 0.1667, 0.1866], ["Si", 1.0, 0.5, 0.2298], ["Si", 0.1667, 0.8333, 0.2298], ["Si", 0.0, 0.0, 0.2298], ["Si", 0.1667, 0.3333, 0.2298], ["Si", 0.3333, 0.6667, 0.2298], ["Si", 0.3333, 0.1667, 0.2298], ["Si", 0.5, 0.5, 0.2298], ["Si", 0.6667, 0.8333, 0.2298], ["Si", 0.5, 1.0, 0.2298], ["Si", 0.6667, 0.3333, 0.2298], ["Si", 0.8333, 0.6667, 0.2298], ["Si", 0.8333, 0.1667, 0.2298], ["C", 0.1667, 0.6667, 0.2442], ["C", 0.3333, 0.0, 0.2442], ["C", 0.1667, 0.1667, 0.2442], ["C", 0.3333, 0.5, 0.2442], ["C", 0.5, 0.8333, 0.2442], ["C", 0.5, 0.3333, 0.2442], ["C", 0.6667, 0.6667, 0.2442], ["C", 0.8333, 0.0, 0.2442], ["C", 0.6667, 0.1667, 0.2442], ["C", 0.8333, 0.5, 0.2442], ["C", 0.0, 0.8333, 0.2442], ["C", 0.0, 0.3333, 0.2442], ["H", 0.1667, 0.6667, 0.2686], ["H", 0.3333, 0.0, 0.2686], ["H", 0.1667, 0.1667, 0.2686], ["H", 0.3333, 0.5, 0.2686], ["H", 0.5, 0.8333, 0.2686], ["H", 0.5, 0.3333, 0.2686], ["H", 0.6667, 0.6667, 0.2686], ["H", 0.8333, 0.0, 0.2686], ["H", 0.6667, 0.1667, 0.2686], ["H", 0.8333, 0.5, 0.2686], ["H", 0.0, 0.8333, 0.2686], ["H", 0.0, 0.3333, 0.2686], ["O", 0.625, 0.0887, 0.836], ["O", 0.1987, 0.7803, 0.809], ["O", 0.832, 0.1693, 0.6628], ["O", 0.0544, 0.3597, 0.8736], ["O", 0.462, 0.6548, 0.7121], ["O", 0.5816, 0.3455, 0.8167], ["O", 0.6639, 0.2989, 0.963], ["O", 0.662, 0.0003, 0.7086], ["O", 0.8258, 0.3387, 0.7117], ["O", 0.02, 0.1515, 0.9127], ["O", 0.8343, 0.8251, 0.9121], ["Ti", 0.2474, 0.6049, 0.7463], ["O", 0.7873, 0.5294, 0.738], ["O", 0.2578, 0.2864, 0.8506], ["O", 0.3499, 0.182, 0.6621], ["Ti", 0.549, 0.723, 0.7954], ["Ti", 0.0175, 0.632, 0.9403], ["O", 0.5944, 0.458, 0.9126], ["Ti", 0.1138, 0.3623, 0.9222], ["O", 0.7712, 0.3652, 0.8571], ["O", 0.9855, 0.9944, 0.964], ["Ti", 0.1087, 0.3469, 0.8318], ["O", 0.7806, 0.6828, 0.8451], ["O", 0.9804, 0.1896, 0.7089], ["Ti", 0.0033, 0.3575, 0.6892], ["Ti", 0.1818, 0.1689, 0.8845], ["O", 0.1033, 0.5355, 0.9167], ["Ti", 0.5864, 0.9249, 0.8587], ["O", 0.0048, 0.8755, 0.7887], ["Ta", 0.8628, 0.8988, 0.7656], ["Ti", 0.6547, 0.1636, 0.6918], ["O", 0.5506, 0.6883, 0.9161], ["Ti", 0.8575, 0.0132, 0.692], ["O", 0.7282, 0.2692, 0.7763], ["O", 0.6756, 0.3169, 0.6626], ["Ti", 0.8648, 0.9921, 0.9344], ["O", 0.3445, 0.2018, 0.9619], ["Ti", 0.5126, 0.8246, 0.9315], ["Ti", 0.7091, 0.1726, 0.9414], ["O", 0.5111, 0.7807, 0.8312], ["Ti", 0.7173, 0.2671, 0.8195], ["O", 0.7114, 0.911, 0.7839], ["O", 0.1779, 0.2725, 0.7998], ["Ta", 0.929, 0.4523, 0.8832], ["O", 0.4619, 0.4911, 0.6606], ["O", 0.2104, 0.532, 0.8213], ["Ti", 0.8547, 0.4345, 0.7574], ["Ta", 0.4961, 0.8243, 0.6917], ["O", 0.9443, 0.341, 0.8166], ["O", 0.8436, 0.1587, 0.9653], ["Ti", 0.7536, 0.4891, 0.6954], ["O", 0.0543, 0.9886, 0.8673], ["O", 0.4967, 0.5213, 0.8104], ["O", 0.7032, 0.0065, 0.9199], ["O", 0.5132, 0.996, 0.6625], ["O", 0.366, 0.7003, 0.9606], ["O", 0.5291, 0.0003, 0.9608], ["Ti", 0.865, 0.8487, 0.8696], ["O", 0.9803, 0.4797, 0.6618], ["O", 0.409, 0.7084, 0.7702], ["O", 0.5021, 0.1418, 0.7112], ["O", 0.3124, 0.0967, 0.816], ["O", 0.9752, 0.9988, 0.6635], ["O", 0.8054, 0.6275, 0.6644], ["O", 0.4679, 0.8669, 0.8928], ["Ti", 0.1978, 0.9342, 0.7915], ["O", 0.8276, 0.6507, 0.9619], ["O", 0.8319, 0.8841, 0.7228], ["O", 0.0335, 0.605, 0.8535], ["O", 0.1405, 0.8002, 0.9609], ["Ta", 0.3709, 0.2931, 0.8108], ["O", 0.2141, 0.0777, 0.7153], ["O", 0.8319, 0.295, 0.9134], ["O", 0.1648, 0.5069, 0.707], ["Ta", 0.0657, 0.5855, 0.8128], ["Ti", 0.7006, 0.5622, 0.8129], ["O", 0.901, 0.591, 0.9065], ["O", 0.0208, 0.7537, 0.7181], ["O", 0.1596, 0.3597, 0.6613], ["O", 0.2995, 0.3434, 0.7131], ["O", 0.147, 0.349, 0.9624], ["Ti", 0.4158, 0.3266, 0.9292], ["O", 0.2197, 0.4358, 0.7573], ["O", 0.2824, 0.3723, 0.9107], ["O", 0.5721, 0.4142, 0.7031], ["Ti", 0.3891, 0.2318, 0.7013], ["O", 0.1864, 0.8585, 0.6653], ["O", 0.067, 0.5589, 0.7645], ["Ti", 0.1882, 0.2525, 0.7538], ["O", 0.3339, 0.1708, 0.9014], ["O", 0.6642, 0.8473, 0.6634], ["Ta", 0.1969, 0.8881, 0.7104], ["O", 0.9741, 0.4881, 0.9663], ["O", 0.7661, 0.938, 0.8616], ["Ti", 0.6674, 0.6273, 0.9328], ["O", 0.5124, 0.5016, 0.962], ["O", 0.2587, 0.9285, 0.755], ["O", 0.7173, 0.6871, 0.782], ["O", 0.6843, 0.8366, 0.9625], ["O", 0.3325, 0.8067, 0.7134], ["O", 0.3584, 0.265, 0.7672], ["Ti", 0.3332, 0.4917, 0.6875], ["O", 0.3583, 0.6782, 0.6611], ["O", 0.0062, 0.0955, 0.7617], ["O", 0.8598, 0.5292, 0.7995]]}, "definitions": "The barrier for holes is the channel's valence edge less the insulator's, and that for electrons is the insulator's conduction edge less the channel's. By our own rule, the glass's valence edge passes over one filled level for every 20 anions, which in oxides usually puts it 0.2 to 0.7 eV under the highest, and with nitrogen can put it further. Its conduction edge passes over up to as many empty levels that are spread over fewer than ten atoms.", "run_times": ["r²SCAN and HSE06 on the channel's crystal (8 atoms): 8 s on 16 vCPUs (Intel Xeon).", "melt, quench and vibrations of the glass with PET-MAD, 6 runs (93 atoms): 1,829 to 2,070 s each on 4 vCPUs (AMD EPYC).", "r²SCAN relaxation of the glass in the DFT code, 6 runs (93 atoms): 192 to 493 s each on 16 vCPUs (AMD EPYC, Intel Xeon).", "levels of the glass in the DFT code, once with HSE06 and twice with dielectric-dependent PBE0, 6 runs (93 atoms): 245 to 669 s each on 16 vCPUs (AMD EPYC, Intel Xeon).", "melt and quench of the insulator on the channel with PET-MAD, 10 runs (273 atoms): 1,350 to 2,821 s each on 16 vCPUs (AMD EPYC).", "r²SCAN relaxation of the stack in the DFT code, 10 runs (369 atoms): 240 to 764 s each on 16 vCPUs (Intel Xeon)."]}